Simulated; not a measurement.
{"formula": "HoPdBi", "space_group": "F-43m", "property": "surface energy and work function", "of": {"face": "(1 1 0)", "termination": "HoPdBi, with HoPdBi at 2.35 Å beneath it as cut"}, "method": {"name": "r²SCAN on a slab", "program": "our DFT code", "known_error": "In our r²SCAN tests, work functions were 0.2 eV too low on average and up to 0.7 (37 faces of 16 crystals), and five elements' mean surface energies within 21% of measurement; compounds' are untested."}, "notes": ["The surface stress is rough: in our test on one face of a metal, it went from 0.8 to 1.9 N/m with the mesh and the thickness.", "The cut breaks 12.8 Ho–Bi (3.33 Å), 6.4 Ho–Pd (2.88 Å) and 6.4 Pd–Bi (2.88 Å) bonds per nm², for the two new faces together.", "The slab is bare and stoichiometric. A learned potential (PET-OMat) chose its cut and starting positions, from which r²SCAN relaxed it. A reconstruction may have been missed, and no other thickness was tried.", "The values leave out spin–orbit coupling.", "The remaining notes are on the crystal's structure and ground state.", "Ho is calculated as trivalent, with its 4f electrons held in the core, so their moment and levels are left out. Its PAW file is pslibrary's, regenerated with an added f projector that was set by agreement with VASP.", "The ground state's values with spin–orbit coupling are our DFT code's without it, plus the changes that VASP finds in r²SCAN, since our DFT code can't add it with our PAW files that hold 4f electrons in the core."], "caution": "The crystal's structure or ground state is in some doubt; see the notes after the results.", "structure": {"cell": {"a": 6.65}, "sites": [["Ho", "4a", 0, 0, 0], ["Pd", "4c", 0.25, 0.25, 0.25], ["Bi", "4b", 0.5, 0.5, 0.5]], "relaxed_in": "r²SCAN", "starting_structure": "a calculated one from the Materials Project", "slab": {"atoms": 21, "thickness_A": 16.5, "surface_cell": {"a": 4.7, "b": 6.65, "gamma": 90.0}}}, "values": {"surface_energy_J_per_m2": 1.14, "work_function_eV": 3.6, "tensile_surface_stress_averaged_over_directions_N_per_m": 1.2, "outer_atoms_move_out_from_slab_middle_A": {"Ho": -0.13, "Pd": -0.16, "Bi": 0.19}}, "ground_state": {"method": "r²SCAN", "program": "our DFT code", "energy_above_hull_meV_per_atom": 0, "magnetic_order_without_4f_moments": "none"}, "notes_on_the_results": {"notes": ["The slab has a gap of 0.11 eV, at whose middle the Fermi level is taken.", "The remaining notes are on the crystal's structure and ground state.", "The ground state's bands, in r²SCAN, touch or overlap only slightly, and that functional can close a real gap."]}, "run_times": {"this_property": ["The learned potential PET-OMat, first guess at the structure, which DFT may not use (3 atoms): 11 s on 4 vCPUs (AMD EPYC).", "The learned potential PET-OMat, screening and relaxations of candidate slabs, 3 runs (at most 112 atoms): from 24 s (1 face) to 98 s (8 faces) on 16 vCPUs (AMD EPYC), summing to 2.8 min.", "Our DFT code, r²SCAN relaxation in a fixed cell, 4 runs (cell with vacuum): from 11 s (12 atoms, 64 k-points, 4 steps) to 38 s (30 atoms, 36 k-points, 4 steps) on 16 vCPUs (AMD EPYC), summing to 1.7 min.", "Our DFT code, r²SCAN single point, 3 runs (cell with vacuum): from 26 s (15 atoms, 144 k-points) to 52 s (30 atoms, 81 k-points) on 16 vCPUs (AMD EPYC), summing to 1.9 min.", "Our DFT code, r²SCAN single point, 5 runs: from 1.8 min (3 atoms, 2,448 k-points) to 3.8 min (3 atoms, 3,024 k-points) on 4 vCPUs (Intel Xeon), summing to 13 min.", "Our DFT code, r²SCAN single point with band energies (21 atoms, 108 k-points, bands at 22 k-points, cell with vacuum): 51 s on 16 vCPUs (AMD EPYC).", "Together these used 2.8 vCPU-hours.", "These runs were for 4 cuts of its faces together."]}}